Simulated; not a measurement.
{"formula": "Ca2Au3Bi", "space_group": "Pmm2", "property": "electric field gradients and quadrupole couplings", "method": {"name": "r²SCAN", "program": "dft", "known_error": "These runs use's own PAW data, which differ from the ground state's."}, "notes": ["Spin–orbit coupling is left out, which can move the gradients at and beside Au and Bi. In our tests it moved some heavy elements' by next to nothing, and Bi's in Bi₂Se₃ by over half."], "caution": "Some of these results are doubtful; see the notes after them.", "structure": {"cell": {"a": 3.585, "b": 4.674, "c": 8.681}, "sites": [["Ca", "1a", 0, 0, 0], ["Ca", "1b", 0, 0.5, 0.4378], ["Au", "1c", 0.5, 0, 0.297], ["Au", "1c", 0.5, 0, 0.6099], ["Au", "1d", 0.5, 0.5, 0.1316], ["Bi", "1d", 0.5, 0.5, 0.795]], "relaxed_in": "r²SCAN", "starting_structure": "a calculated one from the Alexandria database"}, "values": {"sites": {"Ca1": {"Vzz_1e21_V_per_m2": 0.35, "asymmetry": 0.61, "isotope": "43Ca", "quadrupole_coupling_size_MHz": 0.344, "highest_NQR_line_MHz": 0.071}, "Ca2": {"Vzz_1e21_V_per_m2": 0.78, "asymmetry": 0.88, "isotope": "43Ca", "quadrupole_coupling_size_MHz": 0.773, "highest_NQR_line_MHz": 0.152}, "Au1": {"Vzz_1e21_V_per_m2": 36.8, "asymmetry": 0.52, "isotope": "197Au", "quadrupole_coupling_size_MHz": 487, "highest_NQR_line_MHz": 254}, "Au2": {"Vzz_1e21_V_per_m2": 33.5, "asymmetry": 0.25, "isotope": "197Au", "quadrupole_coupling_size_MHz": 443, "highest_NQR_line_MHz": 224}, "Au3": {"Vzz_1e21_V_per_m2": 29.9, "asymmetry": 0.37, "isotope": "197Au", "quadrupole_coupling_size_MHz": 395, "highest_NQR_line_MHz": 202}, "Bi": {"Vzz_1e21_V_per_m2": -37.5, "asymmetry": 0.84, "Vzz_axis": "along b", "isotope": "209Bi", "quadrupole_coupling_size_MHz": 383, "highest_NQR_line_MHz": 60.0}}}, "ground_state": {"method": "r²SCAN", "program": "dft", "energy_above_hull_meV_per_atom": 58, "magnetic_order": "none"}, "notes_on_the_results": {"notes": ["The gradients are for atoms at rest. Vzz is the tensor's principal value of largest size. A coupling is the size of eQVzz/h, for the isotope's tabulated quadrupole moment Q (Stone, IAEA, INDC(NDS)-0833, 2021, and for Bi arXiv:2503.19488). A site's number counts its element's sites in the structure's order.", "By Löwdin's projections in the DFT code, Bi's p orbital along the axis of Vzz holds 1.39 electrons, and the two across it 1.20 each on average. These counts move charge from anions to cations, so they compare only between sites with like neighbours, and to about 0.03 electron. In our tests an imbalance of under 0.2 electron followed the gradient poorly.", "The gradient at Au1, Au2 and Au3 is less sure than the known error says. Those of linear gold(I) were 11 to 38% too small, and those of square-planar gold(III) up to 1.9 mm/s off, most of all where the measured one is near zero.", "At Ca1, Ca2, Au1, Au2 and Au3, a coarser mesh of k-points may change the gradient by up to a quarter, or by 0.04 × 10²¹ V/m² where it is small.", "Where the asymmetry is near 1, Vzz's sign and axis say little."]}, "run_times": {"this_property": ["r²SCAN single point with electric field gradients (6 atoms, 2,652 k-points): 3.7 min on 4 vCPUs (Intel Xeon).", "r²SCAN single point with electric field gradients on a coarser k-mesh as a check (6 atoms, 1,300 k-points): 79 s on 4 vCPUs (Intel Xeon).", "r²SCAN single point (6 atoms, 630 k-points): 36 s on 4 vCPUs (AMD EPYC).", "Together these used 23 vCPU-minutes."]}}